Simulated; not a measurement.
{"formula": "AgSnAsTe3", "space_group": "P2_1/m", "property": "refractive index and optical absorption", "method": {"name": "r²SCAN+rVV10 by independent particles, moved to HSE06's gap, without excitons, local fields, phonons or spin–orbit coupling", "program": "dft", "known_error": "In our tests on 54 crystals with direct gaps over 1.2 eV, it missed the refractive index measured below the gap by 3% on average, while Abbe numbers were about a quarter too high, and absorption near the edge was often only half the measured."}, "notes": ["If p, d or f levels of Te form a band edge, spin–orbit coupling mixes them, which can brighten a weak or forbidden transition, though not one that parity forbids.", "The onsets share the error of HSE06's gap. In our tests on 80 compounds of Cu or Ag, HSE06 missed the measured gap by 0.35 eV on average, and was usually too narrow.", "Coordinates of k are in the reciprocal axes of the conventional cell.", "The remaining notes are on the crystal's structure and ground state.", "r²SCAN+rVV10 puts Cu's and Ag's filled d levels too high, so such a compound's gap is typically 0.6 to 1.1 eV too narrow, and can close."], "caution": "Some of these results are doubtful; see the notes after them.", "values": {"refractive_index_at_long_wavelengths": 5.35, "electronic_permittivity": 28.7, "refractive_index_at_589_nm": 4.26, "refractive_index_at_589_nm_by_polarisation": {"along b": 4.49, "along a": 3.91, "perpendicular to the ab plane": 4.76}, "birefringence_at_long_wavelengths": 1.636, "birefringence_at_589_nm": 0.857, "abbe_number": null, "onset_of_direct_absorption_at_1_per_μm_eV": 1.01, "onset_above_band_gap_eV": 0.36, "onset_of_direct_absorption_at_10_per_μm_eV": 1.17, "direct_absorption_at_589_nm_per_μm": 83, "efficiency_of_an_ideal_solar_cell_0.5_μm_thick_by_direct_absorption_percent": 16.7}, "structure": {"cell": {"a": 8.567, "b": 4.177, "c": 9.691, "beta": 102.17}, "sites": [["Ag", "2e", 0.07, 0.25, 0.0906], ["Sn", "2e", 0.2111, 0.25, 0.7796], ["As", "2e", 0.6828, 0.25, 0.6139], ["Te", "2e", 0.1002, 0.25, 0.3812], ["Te", "2e", 0.5656, 0.25, 0.338], ["Te", "2e", 0.7236, 0.25, 0.9823]], "relaxed_in": "r²SCAN+rVV10", "starting_structure": "a calculated one from the Alexandria database"}, "ground_state": {"method": "r²SCAN+rVV10", "program": "dft", "energy_above_hull_meV_per_atom": 70, "magnetic_order": "none"}, "notes_on_the_results": {"notes": ["Every transition is moved up by 0.27 eV, which makes the least direct gap 0.92 eV, as in HSE06. The band gap in HSE06 is 0.65 eV, and without phonons nothing is absorbed between the two.", "The transition across r²SCAN+rVV10's least direct gap, at a point near k = (0.16, 0, 0.43), is weak: its Kane energy 2|p|²/m is 0.06 eV, as a mean over polarisations. The first transition at that point whose mean Kane energy is 1 eV or more lies 0.35 eV higher.", "The polarisations' onsets lie close together: their spread, from where one reaches 1 per μm to where all do, is 0.05 eV.", "Up to 8 eV, the mean ε₂, smoothed by 0.1 eV, has a peak of 51 at 1.6 eV.", "Light of 589 nm lies above the direct gap, so the index there is the real part of a complex one, which we haven't tested and which can change fast with the wavelength. The mean index doesn't rise from 656 nm to 486, where it is 4.57 and 3.19, so it has no Abbe number.", "Sunlight (AM1.5G) offers 61.1 mA/cm² above the band gap of 0.65 eV, of which a film 500 nm thick on a mirror, with no reflection at its front, absorbs 48.8 by direct transitions. With only the radiative loss of a perfect absorber with that gap, a film's efficiency would be 16.7%.", "Spin–orbit coupling, which is left out, narrows the least direct gap by 0.06 eV, and may move the onsets by as much."]}, "run_times": {"this_property": ["HSE06 single point with band energies (12 atoms, 48 k-points, bands at 10 k-points): 48 s on 16 vCPUs (AMD EPYC).", "HSE06 single point (12 atoms, 48 k-points): 26 s on 16 vCPUs (AMD EPYC).", "r²SCAN+rVV10 single point with independent-particle optics (12 atoms, 100 k-points, 50-point k-mesh for the optics, 157 bands, k·p interpolation between the k-points): 28 s on 16 vCPUs (AMD EPYC).", "r²SCAN+rVV10 single point with independent-particle optics (12 atoms, 100 k-points, 1 k-point for the optics, 19 empty bands): 19 s on 16 vCPUs (AMD EPYC).", "Together these used 32 vCPU-minutes."]}}